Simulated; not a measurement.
{"formula": "CaCu6O8", "space_group": "Fm-3m", "property": "relaxed structure and formation energy", "method": {"name": "r²SCAN", "program": "dft", "known_error": "On oxides and halides in our tests, it missed measured formation enthalpies by 0.07 eV per atom and volumes by 1% on average. Its competing phases and elements may have used any of our builds. Put on one zero, their energies agreed within 0.13 meV per atom in nine of ten, but about one magnetic run in fifty ended in another state."}, "notes": ["A learned potential took the relaxation's first steps, and DFT finished it. No distortion of lower symmetry was looked for, except any that an order of spins or orbitals brings, so the crystal may be unstable against one.", "The hull is built from a list of measured and predicted phases of these elements, in the same method. Most of those were relaxed by a learned potential and then loosely by DFT, which in a few left the potential's cell as it was.", "In our tests the cohesive energies of 22 transition metals missed by 0.4 eV per atom on average, and a compound carries its elements' errors in proportion.", "The states at the Fermi level are averaged over about 0.1 eV.", "The formation energy is relative to fcc Ca, fcc Cu and O₂ molecules.", "Our list of phases has no other structure of this formula, so none was compared.", "The relaxed crystal is itself among the listed phases, one from the Materials Project.", "Without a U, r²SCAN can turn an insulating oxide or halide with moments into a metal.", "r²SCAN can give a metal moments that are too large, or that the real one lacks, and can choose the wrong order."], "caution": "Some of these results are doubtful; see the notes after them.", "structure": {"cell": {"a": 9.156}, "sites": [["Ca", "4a", 0, 0, 0], ["Cu", "24d", 0, 0.25, 0.25], ["O", "32f", 0.1458, 0.1458, 0.1458]], "relaxed_in": "r²SCAN", "before_relaxation": {"source": "a calculated one from the Materials Project", "space_group": "Fm-3m", "cell": {"a": 9.278}, "sites": [["Ca", "4a", 0, 0, 0], ["Cu", "24d", 0, 0.25, 0.25], ["O", "32f", 0.1452, 0.1452, 0.1452]]}}, "values": {"formation_energy_eV_per_atom": -1.034, "energy_above_hull_meV_per_atom": 78, "cohesive_energy_eV_per_atom": 4.25, "band_gap_eV": 0.0, "states_at_fermi_level_per_eV_per_atom": 0.16, "unenhanced_sommerfeld_coefficient_mJ_per_K2_per_mol_of_atoms": 0.39, "density_g_per_cm3": 4.75, "volume_Å3_per_atom": 12.79, "magnetic_order": "ferrimagnetic", "kind_of_order_is_decided_in_this_method": false, "net_moment_μB_per_formula_unit": 1.98, "dimensions_of_bonding": 3, "is_polar": false, "nearest_neighbours_Å": {"Cu–O": 1.9, "Ca–O": 2.31}, "neighbours": {"Ca": "8 O at 2.31 Å [CaO₈ cube]", "Cu": "4 O at 1.90 Å [CuO₄ square]", "O": "3 Cu at 1.90 Å and 1 Ca at 2.31 Å"}, "shortest_distances_of_other_pairs_Å": {"Ca–Cu": 3.24, "Cu–Cu": 3.24}, "lowest_mixture_of_other_formulas": [{"formula": "CuO", "space_group": "C2/c", "share_of_atoms": 0.533, "formation_energy_eV_per_atom": -0.771, "structure_is_from": "the Materials Project"}, {"formula": "CaCu2O4", "space_group": "I4_1/a", "share_of_atoms": 0.467, "formation_energy_eV_per_atom": -1.502, "structure_is_from": "the Materials Project"}], "energy_above_that_mixture_meV_per_atom": 78}, "notes_on_the_results": {"notes": ["Through its 8 O, Ca shares edges with 12 Cu. Through its 4 O, Cu shares edges with 2 Ca, and corners with 8 Cu (Cu–O–Cu 117°).", "The magnetic order is undecided, since the lowest states are too close to rank with confidence.", "In its magnetic order, a distortion strains the crystal by up to 0.5% and shifts atoms by up to 0.03 Å, which is averaged out in the structure that is given. Before that averaging, 5/6 of Cu has 4 O (2 at 1.89 and 2 at 1.90 Å) and 1/6 has 4 O at 1.92 Å."]}, "run_times": {"relaxation_and_ground_state": ["r²SCAN single point, 13 runs (15 atoms): from 3 s (5×5×5 k-mesh, light settings) to 58 s (8×8×8 k-mesh, spin-polarised) on 4 vCPUs, summing to 4.0 min.", "r²SCAN single point, 4 runs (spin-polarised, light settings): from 12 s (15 atoms, 5×5×5 k-mesh) to 46 s (30 atoms, 108 k-points) on 16 vCPUs, summing to 99 s.", "r²SCAN relaxation, 4 runs (spin-polarised): from 14 s (15 atoms, 6×6×6 k-mesh, 4 steps) to 84 s (30 atoms, 96 k-points, 6 steps) on 4 vCPUs, summing to 2.8 min.", "r²SCAN relaxation, 3 runs (spin-polarised): from 31 s (15 atoms, 8×8×8 k-mesh, 5 steps) to 83 s (30 atoms, 256 k-points, 2 steps) on 16 vCPUs, summing to 2.7 min.", "r²SCAN single point (30 atoms, 108 k-points, spin-polarised, light settings): 37 s on 16 vCPUs (AMD EPYC).", "r²SCAN single point with band energies (15 atoms, 8×8×8 k-mesh, bands at 176 k-points, spin-polarised): 1.8 min on 16 vCPUs (Intel Xeon).", "r²SCAN single point with band energies, 2 runs (15 atoms, 8×8×8 k-mesh, spin-polarised): 70 s (bands at 11 k-points) and 74 s (bands at 12 k-points) on 4 vCPUs (Intel Xeon 6975P-C).", "Together these used 2.4 vCPU-hours."]}}